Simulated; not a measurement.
{"formula": "YbCu2Ge2", "space_group": "I4/mmm", "property": "plasma frequency and Fermi velocity", "method": {"name": "r²SCAN", "program": "The DFT code and BoltzTraP2 26.3.1", "known_error": "In our tests on 28 metals, its plasma frequencies missed the measured ones by 13% in the median and were mostly too high, most of all in the magnets Fe and FeSn, at 1.7 and 2.6 times the measured."}, "notes": ["BoltzTraP2 interpolated the bands from 264 irreducible k-points. The sums over the Fermi surface are at 300 K, without spin–orbit coupling. The plasma frequency is Drude's, unscreened. All electrons are taken to have one mean free path λ, which isn't calculated. Correlations that make electrons heavier are left out.", "The remaining notes are on the crystal's structure and ground state.", "r²SCAN binds trivalent Yb too weakly, by about 0.6 eV for each Yb atom beyond its usual error, and divalent YbCl₂ by 0.4, in our tests against measurement. It also puts Yb's filled 4f levels too high, which narrows the gap of a compound of divalent Yb or closes it."], "caution": "The crystal's structure or ground state is in some doubt; see the notes after the results.", "structure": {"cell": {"a": 4.049, "c": 10.211}, "sites": [["Yb", "2a", 0, 0, 0], ["Cu", "4d", 0, 0.5, 0.25], ["Ge", "4e", 0, 0, 0.3801]], "relaxed_in": "r²SCAN", "starting_structure": "a calculated one from the Materials Project"}, "values": {"plasma_frequency_eV": 4.79, "rms_fermi_velocity_1e5_m_per_s": 5.58, "resistivity_times_mean_free_path_1e-16_ohm_m2": 12.3, "lowest_plasma_frequency_eV": 4.44, "highest_plasma_frequency_eV": 5.42, "resistivity_times_mean_free_path_along_best_axis_1e-16_ohm_m2": 9.36, "resistivity_times_mean_free_path_along_worst_axis_1e-16_ohm_m2": 14.6}, "ground_state": {"method": "r²SCAN", "program": "dft", "energy_above_hull_meV_per_atom": 0, "magnetic_order": "none"}, "notes_on_the_results": {"notes": ["The plasma frequency is 4.44 eV in the ab plane and 5.42 along c, with a root mean square of 4.79. On their own k-mesh, these sums have 0.47 states per eV and atom at the Fermi level.", "The resistivity times λ is 14.6 × 10⁻¹⁶ Ω m² in the ab plane and 9.36 along c, with a harmonic mean of 12.3.", "The remaining notes are on the crystal's structure and ground state.", "Spin–orbit coupling takes the ground state's density of states at the Fermi level from 0.48 to 0.87 per eV per atom. So large a change may come from a sharp peak, and is then unreliable."]}, "run_times": {"this_property": ["r²SCAN single point with band energies, 3 runs (5 atoms, 512 k-points): from 16 s (bands at 89 k-points) to 24 s (bands at 320 k-points) on 4 vCPUs (AMD EPYC), summing to 63 s.", "BoltzTraP2, band interpolation and Boltzmann transport, 2 runs (5 atoms, 10 bands): 20 s (89 irreducible k-points) and 20 s (264 irreducible k-points) on 4 vCPUs (AMD EPYC).", "Together these used 6.9 vCPU-minutes."]}}